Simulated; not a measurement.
{"material": "amorphous Ta₆₆Ti₂₅La₉ oxide", "family": "optical oxide films and glasses", "design": {"base": "Ta", "second": "La", "second_percent": 9, "third": "Ti", "third_percent": 25, "fourth": null, "fourth_percent": 0}, "nominal_atomic_percent": {"La": 2.74, "O": 69.56, "Ta": 20.09, "Ti": 7.61}, "method": "One cell of this glass, which learned potentials quenched from the melt and DFT then relaxed. One cell's values scatter about the glass's. Springs kept the hot anions from pairing. So fast a quench leaves more disorder than a real glass has, and the composition may really crystallise or unmix. VASP then calculated the cells in r²SCAN+rVV10 at one k-point, without spin. A cell counts as relaxed if no force is over 0.15 eV/Å. A learned potential proposes how the ions follow a strain or a field, and directions in which it slides are pinned. That can leave one cell's modulus a fifth too high. The moduli are Voigt's averages, an upper bound. Neighbours are counted within 1.32 times the cation's usual distance to its three nearest anions, and their means are over the cations. The mean bond length averages each kind of bond's median. The formation energy is from the elements' crystals and molecules, whose runs had their own cutoff and k-meshes, with no correction. The electrons' responses are plain r²SCAN's. The spectrum is of independent electrons on a finer mesh, with the empty bands raised by HSE06's shift. Tauc's line is fitted where α is 30,000 to 200,000 per cm, and no gap is given where it ends well below the cells' lowest transitions. The index is at 633 nm, from ε∞ in a finite field, with that spectrum's dispersion.", "check_against_measurements": {"summary": "Against measurements on dense films and bulk glasses of oxides and oxynitrides, this method's mean error, and its root-mean-square error in a change, were: density 1% low and 5% (45 cases); Young's modulus 18% low and 21% (29 cases); index 1% high and 3% (34 cases); dielectric constant κ 3% low and 37% (76 cases); Tauc gap 13% low and 23% (31 cases, and 1 with no value). Over amorphous materials of all sorts, they were 1% high and 2% for 50 bond lengths, and 1% high and 13% for 53 coordination numbers. No formation energy or thermal conductivity was compared.", "properties": {"density": {"bar": "met", "least_change_taken_as_resolved": "12%"}, "Young's modulus": {"bar": "missed, with an error in a change of 21% (23% among films), against a bar of 11% and 64% for predicting no change", "least_change_taken_as_resolved": "26%"}, "refractive index": {"bar": "missed, with an error in a change of 4.1% among films, against a bar of 3.5% and 19% for predicting no change", "least_change_taken_as_resolved": "7%"}, "dielectric constant κ": {"bar": "missed, with an error in a change of 37% (45% among films), against a bar of 15% and 90% for predicting no change", "least_change_taken_as_resolved": "57%"}, "Tauc gap": {"bar": "missed, with an error in a change of 23%, against a bar of 9% and 39% for predicting no change", "least_change_taken_as_resolved": "26%"}, "mean bond length": {"bar": "missed, with an error in a change of 2.7% among films, against a bar of 2% and 22% for predicting no change", "least_change_taken_as_resolved": "4%"}, "mean coordination number": {"bar": "missed, with an error in a change of 13% (15% among films), against a bar of 10% and 69% for predicting no change", "least_change_taken_as_resolved": "17%"}}}, "atoms_in_the_cell": {"La": 3, "O": 68, "Ta": 19, "Ti": 8}, "density_g_per_cm3": 6.939, "youngs_modulus_gpa": 86.802, "mean_coordination": 5.967, "mean_bond_length_angstrom": 2.046, "formation_energy_ev_per_atom": -3.183, "bulk_modulus_gpa": 80.112, "shear_modulus_gpa": 32.894, "failures": [], "structure_from_the_learned_potential": {"cubic_cell_side_angstrom": 10.962, "positions_angstrom": {"La": [[9.591, 1.041, 4.456], [8.003, 3.509, 10.693], [3.158, 4.183, 2.424]], "O": [[5.425, 3.327, 3.165], [3.294, 6.622, 7.279], [9.156, 3.621, 8.641], [7.621, 1.198, 2.585], [10.74, 5.296, 5.762], [5.335, 2.067, 8.997], [10.825, 8.238, 5.164], [1.747, 2.374, 6.674], [1.08, 0.537, 0.469], [1.009, 4.998, 3.417], [9.419, 4.944, 1.244], [9.797, 2.825, 6.238], [9.616, 7.461, 0.534], [0.492, 7.421, 9.958], [8.45, 10.093, 3.959], [6.302, 10.507, 8.512], [5.517, 6.154, 3.99], [4.394, 10.749, 10.577], [8.689, 1.293, 9.673], [9.089, 6.238, 8.888], [8.474, 5.167, 6.653], [0.621, 6.505, 7.75], [5.743, 5.367, 6.437], [6.655, 10.356, 0.767], [1.409, 2.754, 1.834], [4.161, 6.094, 1.648], [4.192, 3.89, 10.912], [0.795, 0.044, 5.7], [8.924, 5.877, 3.877], [2.688, 1.726, 3.999], [3.16, 10.159, 4.876], [3.34, 3.935, 8.255], [7.455, 1.724, 7.186], [3.751, 0.668, 7.062], [7.514, 3.668, 4.79], [6.172, 5.235, 9.141], [9.62, 0.09, 6.873], [2.735, 1.92, 9.868], [5.948, 10.449, 6.053], [7.195, 7.637, 7.248], [9.71, 8.529, 7.747], [10.755, 7.131, 2.634], [7.661, 8.576, 9.945], [0.634, 4.193, 8.733], [0.166, 1.506, 8.894], [4.912, 8.177, 5.807], [2.127, 7.89, 1.218], [2.48, 8.989, 9.767], [1.548, 8.978, 7.386], [3.901, 1.751, 1.56], [6.174, 2.181, 0.522], [3.069, 6.353, 9.822], [7.033, 5.813, 1.561], [5.059, 8.405, 8.792], [7.609, 8.177, 2.251], [5.351, 0.336, 3.432], [3.758, 4.62, 4.935], [5.056, 8.595, 3.144], [2.363, 6.948, 4.673], [5.281, 2.448, 5.967], [1.079, 5.116, 0.874], [9.937, 3.286, 3.488], [9.496, 10.651, 1.242], [2.936, 10.269, 1.94], [5.016, 8.3, 0.482], [0.426, 0.428, 3.135], [10.009, 2.454, 0.695], [10.24, 9.879, 9.882]], "Ta": [[2.453, 0.889, 5.649], [4.919, 9.859, 4.512], [1.906, 0.902, 2.229], [5.609, 6.956, 2.276], [10.889, 9.399, 6.545], [0.63, 6.892, 0.863], [3.365, 9.221, 0.426], [4.265, 4.963, 9.458], [5.657, 3.949, 5.005], [1.729, 2.721, 8.502], [7.977, 10.229, 2.169], [5.631, 1.111, 7.455], [2.026, 7.494, 8.562], [8.74, 6.574, 2.138], [10.339, 0.653, 10.661], [9.223, 1.753, 7.8], [9.436, 8.162, 9.592], [3.939, 6.471, 5.532], [10.207, 5.152, 7.727]], "Ti": [[6.063, 9.552, 10.204], [0.554, 6.417, 4.353], [10.782, 3.721, 1.861], [7.123, 5.905, 7.606], [4.38, 1.734, 10.697], [5.899, 8.898, 7.353], [9.23, 4.306, 4.917], [5.846, 1.75, 2.289]]}}, "structure_relaxed_by_dft": {"cubic_cell_side_angstrom": 10.842, "positions_angstrom": {"La": [[9.506, 1.186, 4.465], [7.885, 3.637, 10.678], [3.165, 4.145, 2.48]], "O": [[5.368, 3.2, 3.132], [3.126, 6.533, 7.186], [8.749, 3.698, 8.545], [7.592, 1.316, 2.761], [10.676, 5.378, 5.485], [5.328, 1.923, 8.909], [0.025, 8.272, 5.089], [1.995, 2.541, 6.727], [1.004, 0.612, 0.56], [0.968, 5.316, 2.901], [9.561, 5.196, 1.245], [9.868, 3.101, 6.394], [9.465, 7.604, 0.589], [0.434, 7.198, 9.926], [8.606, 9.942, 3.951], [6.331, 10.285, 8.338], [5.304, 5.841, 3.704], [4.376, 10.475, 10.49], [8.526, 1.352, 9.597], [8.932, 6.16, 8.737], [8.372, 5.246, 6.469], [0.559, 6.467, 7.605], [5.689, 5.238, 6.357], [6.862, 10.222, 0.543], [1.456, 2.721, 1.898], [4.343, 5.746, 1.072], [4.086, 3.53, 0.151], [0.985, 0.197, 5.772], [8.569, 5.89, 3.824], [2.715, 1.855, 3.954], [3.258, 10.253, 4.607], [3.195, 4.122, 8.631], [7.425, 1.694, 6.972], [3.779, 0.47, 7.066], [7.475, 3.483, 4.816], [6.031, 5.146, 9.223], [9.593, 0.23, 6.771], [2.706, 1.738, 9.755], [5.851, 10.258, 5.841], [7.043, 7.461, 7.186], [9.616, 8.525, 7.628], [10.476, 7.307, 2.708], [7.5, 8.26, 9.727], [0.46, 4.17, 8.693], [0.121, 1.575, 8.841], [4.907, 7.953, 5.586], [2.094, 7.51, 1.27], [2.203, 8.998, 9.802], [1.576, 8.964, 7.37], [3.934, 1.448, 1.633], [6.175, 2.092, 0.583], [3.117, 6.575, 9.8], [7.067, 5.786, 1.37], [4.752, 8.353, 8.521], [7.229, 8.135, 2.381], [5.756, 10.592, 2.999], [3.662, 4.433, 4.962], [4.508, 8.193, 2.966], [2.401, 6.848, 4.534], [5.097, 2.261, 5.825], [1.14, 4.847, 0.511], [9.912, 3.404, 3.455], [9.3, 10.725, 1.338], [2.757, 9.994, 1.856], [5.07, 8.112, 0.431], [0.454, 0.408, 3.244], [9.874, 2.57, 0.669], [10.039, 9.804, 9.807]], "Ta": [[2.615, 1.042, 5.663], [4.862, 9.512, 4.303], [1.915, 0.836, 2.276], [5.52, 6.808, 2.068], [10.826, 9.437, 6.507], [0.517, 6.561, 0.968], [3.253, 8.88, 0.453], [4.236, 5.029, 9.899], [5.622, 3.812, 4.965], [1.735, 2.797, 8.54], [7.767, 10.254, 2.34], [5.666, 0.993, 7.338], [1.928, 7.441, 8.533], [8.599, 6.746, 2.139], [10.143, 0.665, 10.637], [9.14, 1.858, 7.819], [9.317, 8.045, 9.475], [3.871, 6.264, 5.534], [10.091, 5.064, 7.519]], "Ti": [[6.015, 9.399, 10.107], [0.577, 6.6, 4.263], [10.789, 3.755, 1.756], [7.087, 5.784, 7.642], [4.34, 1.569, 10.534], [5.771, 8.762, 7.211], [9.089, 4.425, 4.768], [5.746, 1.639, 2.246]]}}, "run_times": ["melt and quench on the learned potential PET-MAD-S 1.6 (with VASP's single points, to correct its pressure), 6 runs (98 to 102 atoms): 5,262 to 11,836 s each on 4 vCPUs (AMD EPYC, Intel Xeon).", "r²SCAN+rVV10 relaxation in VASP, 6 runs (98 to 102 atoms): 1,604 to 4,037 s each on 16 vCPUs (AMD EPYC, Intel Xeon).", "r²SCAN response to a field in VASP, 4 runs (98 to 102 atoms): 1,751 to 2,999 s each on 16 vCPUs (AMD EPYC, Intel Xeon).", "r²SCAN+rVV10 force constants in VASP, 4 runs (98 to 102 atoms): 738 to 979 s each on 16 vCPUs (AMD EPYC, Intel Xeon).", "r²SCAN+rVV10 elastic constants in VASP, 6 runs (98 to 102 atoms): 1,182 to 2,652 s each on 16 vCPUs (AMD EPYC, Intel Xeon).", "HSE06 levels in VASP, 4 runs (98 to 102 atoms): 205 to 735 s each on 16 vCPUs (AMD EPYC).", "r²SCAN optical spectrum in VASP, 4 runs (98 to 102 atoms): 983 to 1,185 s each on 16 vCPUs (AMD EPYC)."]}